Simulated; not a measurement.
{"formula": "Hg2Tl6Te3", "space_group": "P-1", "property": "electric field gradients and quadrupole couplings", "method": {"name": "r²SCAN+rVV10", "program": "dft", "known_error": "These runs use's own PAW data, which differ from the ground state's."}, "notes": ["The gradients are for atoms at rest. Vzz is the tensor's principal value of largest size. A coupling is the size of eQVzz/h, for the isotope's tabulated quadrupole moment Q (Stone, IAEA, INDC(NDS)-0833, 2021). A site's number counts its element's sites in the structure's order.", "Spin–orbit coupling is left out, which can move the gradients at and beside Hg, Tl and Te. In our tests it moved some heavy elements' by next to nothing, and Bi's in Bi₂Se₃ by over half.", "The remaining notes are on the crystal's structure and ground state.", "The crystal's structure is within 0.1 Å of space group C2/m."], "caution": "Some of these results are doubtful; see the notes after them.", "structure": {"cell": {"a": 5.028, "b": 5.279, "c": 13.836, "alpha": 83.16, "beta": 79.67, "gamma": 89.87}, "sites": [["Hg", "2i", 0.4638, 0.276, 0.0723], ["Tl", "2i", 0.0847, 0.5169, 0.8307], ["Tl", "2i", 0.2793, 0.3562, 0.4406], ["Tl", "2i", 0.3771, 0.8481, 0.2447], ["Te", "1a", 0, 0, 0], ["Te", "2i", 0.1826, -0.0345, 0.6354]], "relaxed_in": "r²SCAN+rVV10", "starting_structure": "a calculated one from the Alexandria database"}, "values": {"sites": {"Hg": {"Vzz_1e21_V_per_m2": -6.54, "asymmetry": 0.69, "Vzz_axis": "along a", "isotope": "201Hg", "quadrupole_coupling_size_MHz": 61.2, "highest_NQR_line_MHz": 32.9}, "Tl1": {"Vzz_1e21_V_per_m2": 12.3, "asymmetry": 0.14}, "Tl2": {"Vzz_1e21_V_per_m2": -12.1, "asymmetry": 0.61}, "Tl3": {"Vzz_1e21_V_per_m2": -5.38, "asymmetry": 0.27}, "Te1": {"Vzz_1e21_V_per_m2": -11.1, "asymmetry": 0.83}, "Te2": {"Vzz_1e21_V_per_m2": 10.7, "asymmetry": 0.42}}}, "ground_state": {"method": "r²SCAN+rVV10", "program": "dft", "energy_above_hull_meV_per_atom": 64, "magnetic_order": "none"}, "notes_on_the_results": {"notes": ["At Tl1, Tl2, Tl3, Te1 and Te2, a coarser mesh of k-points may change the gradient by up to a quarter, or by 0.04 × 10²¹ V/m² where it is small.", "We haven't compared a gradient at Hg, Tl1, Tl2 and Tl3 with measurement, so the known error doesn't cover it.", "Where the asymmetry is near 1, Vzz's sign and axis say little.", "The remaining notes are on the crystal's structure and ground state.", "The crystal's relaxation moved far from the starting structure."]}, "run_times": {"this_property": ["r²SCAN+rVV10 single point with electric field gradients (11 atoms, 528 k-points): 26 s on 16 vCPUs (AMD EPYC).", "r²SCAN+rVV10 single point with electric field gradients on a coarser k-mesh as a check (11 atoms, 288 k-points): 2.5 min on 4 vCPUs (Intel Xeon).", "Together these used 17 vCPU-minutes."]}}